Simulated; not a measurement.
{"step": "CC(O)CC(C)O* → CC(C)O* + CCO*", "face": "Mo(321)", "about": "Part of a network of reactions for the thermal atomic layer deposition of Mo on itself. The slab was cut from the crystal at rev-vdW-DF2's lattice (a = 3.149 Å), and is 8.2 Å thick, with its lowest 45% of atoms held. It has narrow (110) terraces, between close-packed steps. In rev-vdW-DF2's tests of this slab with Cl, CO and an adatom, a finer k-mesh than the energies' moved an energy of adsorption by up to 0.02 eV (0.9%), a wider cell (where the site was the same) by 0.010 eV (0.5%), and more held layers by 0.007 eV (0.4%), where the percentages are of those energies' mean size.", "method": "Plane-wave PAW DFT in our DFT code. rev-vdW-DF2 made the structures and vibrations, from starts that learned potentials proposed, and r²SCAN+rVV10, optB88-vdW and RPBE are single points on those structures. optB88-vdW is close kin to rev-vdW-DF2, so their agreement shows little, and RPBE has no dispersion, so it binds large fragments too weakly. A star marks what is adsorbed. Each fragment is alone in its cell on a clean face, where a film that grows is crowded and rough. Energies are electronic, with no zero-point energy unless they say so. The slab is Mo66, with its lowest 30 atoms held, in a cell of 1.11 nm² by 22.5 Å, with a dipole correction. Its k-mesh is 2×2 shifted for structures and 3×3 for energies, which are extrapolated from a Gaussian smearing of 0.2 eV. Each energy had a search for lower electronic states. rev-vdW-DF2's also tested for a magnet, and the other methods have spin only where it found one. Wavenumbers are with the slab held still, so by the reduced mass the stretch of a bond to one of its atoms is too low, by up to about half where that atom is much the lighter. Reactants and products are each at their lowest found, and apart, from runs that aren't among those timed here. Atoms count as bonded within 1.22 times the sum of their covalent radii plus 0.1 Å, and hollows of different stacking aren't told apart.", "search": "The learned potential PET-MAD began 18 scans and 40 guesses with the bonds half made, and refined the lowest, which it also tried at 24 other places. Another learned potential climbed from 32 copies of the lowest tops. DFT tried 1 of the lowest paths, and a lower one may exist. Moves between sites and conformers are taken to be faster than the step. One calculator jumped between all these structures, which is the likely cause of any warning on its trajectory's energy.", "known_errors": ["Against 15 barriers of small molecules on Ru, Rh, Ir and NiAl, derived from measurements (three are those of functionals that match molecular beams, one of them RPBE), the mean absolute error was 0.41 eV (46% of the mean size) in rev-vdW-DF2, 0.50 (55%) in r²SCAN+rVV10, 0.35 (39%) in optB88-vdW and 0.16 (18%) in RPBE. On average rev-vdW-DF2 put the 7 from the gas 0.56 eV (77%) too low, the 5 splittings on the surface 0.29 eV (31%) too low and the 3 recombinations 0.28 eV (22%) too high. In rev-vdW-DF2, 29 differences between them of over 0.2 eV (0.87 on average) were 58% off, and 86% had the right sign. So rev-vdW-DF2 missed our pass mark (0.2 eV and 25%, with differences under 50% off and 85% right in sign). RPBE met it. Trends between faces are barely tested. No measured case had a halogen, a precursor or a large ligand, or was on Mo or a silicide.", "No measured case had B, Si, P, a bare cluster or a C–C scission, and the error in an energy of formation grows with each atom.", "A random 162 steps were searched again on PET-MAD alone, about three times as hard and from another seed. In rev-vdW-DF2 its top was over 0.1 eV lower (about 14% of a typical barrier) in 24, and that much higher in 11. Only 10 of the lower ones were converged saddles that lead to the products, and those were at most 0.5 eV lower.", "As a test of the program alone, VASP made r²SCAN+rVV10 single points on the same structures for 1099 steps of smaller fragments without spin. Its barriers differed from our DFT code's by a mean 0.004 eV (0.6% of their mean size), and by at most 0.03."], "outcome": "The top is a saddle that was converged on DFT's forces, with a negative curvature along its mode. DFT relaxations from its two sides gave the structures before and after it. Those could stop at 0.05 eV/Å, so either may be a shelf and no true minimum.", "top_above_the_reactants_eV": {"rev-vdW-DF2": 1.2, "r²SCAN+rVV10": 1.2, "optB88-vdW": 1.28, "RPBE": 1.19, "range": "0.09 eV, 7% of their mean size (0.08 eV without RPBE)"}, "reaction_energy_eV": {"rev-vdW-DF2": -0.15, "r²SCAN+rVV10": -0.18, "optB88-vdW": -0.11, "RPBE": -0.25, "range": "0.14 eV, 81% of their mean size (0.07 eV without RPBE)", "signs": "agree"}, "rates": {"about": "By transition-state theory, at kT/h over the highest in free energy of the top and the two sides, with no tunnelling, diffusion or count of equivalent paths. Where two fragments meet, a constant is per site, and is to be multiplied by both coverages. The adsorbate's atoms vibrate harmonically on a rigid slab, with imaginary modes and those under 50 cm⁻¹ raised to that, which understates the entropy of what is loosely bound.", "°C": [200, 300, 400], "forward": {"rev-vdW-DF2_zero_point_change_to_the_top_eV": -0.11, "rev-vdW-DF2_prefactor_over_the_top_at_300_°C_per_s": "1.6e+13", "log10_rate_constant_per_s": {"rev-vdW-DF2": [1.5, 3.7, 5.2], "r²SCAN+rVV10": [1.6, 3.7, 5.2], "optB88-vdW": [0.7, 2.9, 4.5], "RPBE": [1.7, 3.8, 5.3], "range": [1.0, 0.9, 0.8], "range_without_RPBE": [0.9, 0.8, 0.7]}}, "backward": {"rev-vdW-DF2_zero_point_change_to_the_top_eV": -0.01, "rev-vdW-DF2_prefactor_over_the_top_at_300_°C_per_s": "5.6e+12", "log10_rate_constant_per_s": {"rev-vdW-DF2": [-1.5, 1.0, 2.8], "r²SCAN+rVV10": [-1.8, 0.8, 2.6], "optB88-vdW": [-1.9, 0.7, 2.5], "RPBE": [-2.4, 0.3, 2.1], "range": [0.9, 0.7, 0.7], "range_without_RPBE": [0.4, 0.3, 0.3]}}}, "in_rev-vdW-DF2": {"apart": {"CC(O)CC(C)O*": "C to 3 Mo (×2); C to 2 Mo (×2); O to 2 Mo (×2); C to 4 Mo", "CC(C)O*": "C to 4 Mo (×2); C to 3 Mo; O to 2 Mo", "CCO*": "C to 3 Mo (×2); O to 2 Mo"}, "along_the_path": {"before": {"eV_against_the_top_on_the_structures_mesh": -1.11, "parting_C2–C4_Å": 1.46, "bonded": "C to 4 Mo (×2); C to 3 Mo (×2); O to 2 Mo (×2); C to 2 Mo"}, "top": {"eV_against_the_top_on_the_structures_mesh": 0.0, "parting_C2–C4_Å": 2.17, "bonded": "C to 4 Mo (×2); C to 3 Mo (×2); O to 2 Mo (×2); C to 2 Mo"}, "after": {"eV_against_the_top_on_the_structures_mesh": -0.7, "parting_C2–C4_Å": 2.97, "bonded": "C to 3 Mo (×3); O to 2 Mo (×2); C to 2 Mo; C to 4 Mo"}}, "at_the_top": {"bonds_to_the_slab_Å": {"C1–Mo(s)": [2.09, 2.23, 2.25, 2.4], "C2–Mo(s)": [2.2, 2.3, 2.46], "O3–Mo(s)": [2.18, 2.21], "C4–Mo(s)": [2.04, 2.28, 2.4], "C5–Mo(s)": [2.29, 2.51], "C6–Mo(s)": [2.18, 2.19, 2.22, 2.47], "O7–Mo(s)": [2.12, 2.18]}, "own_bonds_Å": {"C1–C2": 1.4, "C2–O3": 1.34, "C4–C5": 1.46, "C5–C6": 1.45, "C5–O7": 1.4}, "bader_charge_e": -3.74, "bader_charges_e": {"C1": -0.76, "C2": 0.25, "O3": -1.05, "C4": -0.66, "C5": 0.36, "C6": -0.85, "O7": -1.04}, "work_function_eV": {"clean": 4.45, "with_it": 4.8}, "d_band_centre_of_the_bonded_atoms_when_clean_eV": -0.2, "largest_move_of_a_slab_atom_Å": 0.22, "wavenumbers_cm-1": "311i 232 241 265 313 326 336 354 391 393 395 435 533 572 592 651 840 935 1089 1161 1282", "structure_Å": "C1 0.00 0.00 0.24; C2 -1.27 0.24 0.77; O3 -2.04 -0.49 1.59; C4 -1.98 2.25 0.30; C5 -3.33 2.51 0.77; C6 -4.03 3.63 0.20; O7 -4.04 1.53 1.48; Mo(s) -1.41 0.64 -1.39; Mo(s) 0.64 -1.29 -1.47; Mo(s) 1.48 1.18 -0.65; Mo(s) -1.40 -1.95 0.05; Mo(s) -3.62 -0.13 0.13; Mo(s) -3.35 2.45 -1.51; Mo(s) -0.46 3.18 -0.69; Mo(s) -5.62 1.74 0.08; Mo(s) -5.38 4.41 -1.33; Mo(s) -2.50 4.99 -0.67"}}, "run_times": ["a search for a fragment's poses with the learned potential PET-MAD (73 atoms): 640 s on 16 vCPUs (AMD EPYC).", "a search for a step's saddles with the learned potential PET-MAD (73 atoms): 512 s on 16 vCPUs (AMD EPYC).", "rev-vdW-DF2 search for a saddle and its ends in our DFT code, with the learned potential PET-MAD choosing the steps (73 atoms): 501 s on 16 vCPUs (AMD EPYC).", "rev-vdW-DF2 relaxation of a slab in our DFT code (66 atoms): 29 s on 16 vCPUs (AMD EPYC).", "rev-vdW-DF2 single point on a slab in our DFT code, with a search for lower electronic states, 3 runs (66 to 73 atoms): 15 to 384 s each on 16 vCPUs (AMD EPYC).", "r²SCAN+rVV10 single point on a slab in our DFT code, with a search for lower electronic states, 2 runs (66 to 73 atoms): 109 to 146 s each on 16 vCPUs (AMD EPYC).", "optB88-vdW single point on a slab in our DFT code, with a search for lower electronic states, 2 runs (66 to 73 atoms): 31 to 150 s each on 16 vCPUs (AMD EPYC, Intel Xeon).", "RPBE single point on a slab in our DFT code, with a search for lower electronic states, 2 runs (66 to 73 atoms): 29 to 91 s each on 16 vCPUs (AMD EPYC, Intel Xeon).", "searches for saddles and their ends with a learned potential, and not DFT (73 atoms): 19 s on one shared H100.", "rev-vdW-DF2 force constants of an adsorbate by finite differences in our DFT code, 2 runs (73 atoms): 330 to 523 s each on 16 vCPUs (AMD EPYC, Intel Xeon)."]}